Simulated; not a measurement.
{"formula": "FrEuO2", "space_group": "P6_3/mmc", "property": "refractive index and optical absorption", "method": {"name": "r²SCAN by independent particles, moved to HSE06's gap, without excitons, local fields, phonons or spin–orbit coupling", "program": "dft", "known_error": "We have no test on magnets, and in our tests on 54 other crystals with direct gaps over 1.2 eV, it missed the refractive index measured below the gap by 3% on average."}, "notes": ["Spin–orbit coupling, which is left out, splits a partly filled f shell, and may change the gap and this spectrum markedly.", "The onsets share the error of HSE06's gap. We have no test on trivalent europium, whose empty 4f level may set the gap, and in our tests on three chalcogenides of divalent europium, whose gaps start from 4f levels, HSE06 was 1 to 1.5 eV narrower than the measured gap.", "The remaining notes are on the crystal's structure and ground state.", "Nearly all the compounds of Fr from which the hull is built are copies of like elements' compounds, so a missing competing phase is likelier than usual.", "r²SCAN puts Eu's filled 4f levels too high, which narrows the gap of a compound of divalent Eu or closes it, and its volume can be 5% too small. It also binds trivalent Eu too weakly, by about 0.6 eV for each Eu atom beyond its usual error, in our test against measurement.", "Beside the open 4f shell of trivalent Ce, Eu or Yb, the gap in r²SCAN usually opens at the 4f levels, and was 4 to 8 times too narrow in our tests on five oxides.", "r²SCAN can choose the wrong magnetic order, or give one to a crystal that really has none."], "caution": "Some of these results are doubtful; see the notes after them.", "values": {"refractive_index_at_long_wavelengths": 1.95, "electronic_permittivity": 3.82, "refractive_index_at_589_nm": 2.0, "refractive_index_at_589_nm_by_polarisation": {"across c": 2.05, "along c": 1.92}, "birefringence_at_long_wavelengths": 0.107, "birefringence_at_589_nm": 0.128, "abbe_number": 23, "onset_of_direct_absorption_at_1_per_μm_eV": 3.4, "onset_above_band_gap_eV": 0.38, "onset_of_direct_absorption_at_10_per_μm_eV": 3.68, "direct_absorption_at_589_nm_per_μm": 0, "efficiency_of_an_ideal_solar_cell_0.5_μm_thick_by_direct_absorption_percent": 1.4}, "structure": {"cell": {"a": 3.665, "c": 13.828}, "sites": [["Fr", "2c", "1/3", "2/3", 0.25], ["Eu", "2a", 0, 0, 0], ["O", "4f", "1/3", "2/3", 0.5806]], "relaxed_in": "r²SCAN", "starting_structure": "a guess, made by putting other elements into another crystal's structure, with its cell estimated from like compounds, by learned potentials and a fit to DFT's volumes"}, "ground_state": {"method": "r²SCAN", "program": "dft", "energy_above_hull_meV_per_atom": 0, "magnetic_order": "ferromagnetic", "kind_of_order_is_decided_in_this_method": false}, "notes_on_the_results": {"notes": ["Every transition is moved up by 2.80 eV, which makes the least direct gap 3.30 eV, as in HSE06. The band gap in HSE06 is 3.02 eV, and without phonons nothing is absorbed between the two.", "The transition across r²SCAN's least direct gap, at Γ, is forbidden or nearly so: its Kane energy 2|p|²/m is under 0.01 eV. No transition at that point up to 3.0 eV higher has a mean Kane energy of 1 eV.", "The polarisations' onsets lie close together: their spread, from where one reaches 1 per μm to where all do, is 0.07 eV.", "Up to 10 eV, the mean ε₂, smoothed by 0.1 eV, has 5 peaks, of which the lowest in energy and the most prominent are 2.6 at 3.7 eV, 1.5 at 5.3 eV, 1.8 at 6.1 eV and 3.4 at 8.9 eV.", "Sunlight (AM1.5G) offers 1.7 mA/cm² above the band gap of 3.02 eV, of which a film 500 nm thick on a mirror, with no reflection at its front, absorbs 0.6 by direct transitions. With only the radiative loss of a perfect absorber with that gap, a film's efficiency would be 1.4%. That is as uncertain as the absorption near the edge.", "The shift exceeds the gap that it corrects, so the strength of the absorption near the edge is uncertain. Where that absorption is strong, the index is uncertain too, even at long wavelengths. In a magnet one shift for all transitions is crude, and those within an ion's own shell, which colour many such crystals, are missing. r²SCAN misplaces the f levels of Eu, so the transitions from or to them are unreliable.", "The remaining notes are on the crystal's structure and ground state.", "Its Eu has a moment of about 6 μB, which marks it as trivalent, or nearly so. The real trivalent ion has no moment in its ground state, since its orbital moment, which is left out here, cancels its spin. r²SCAN also puts its one empty majority-spin 4f level at or just above the Fermi level, which closes any real gap or makes it far too narrow.", "The magnetic order is undecided, since the lowest states are too close to rank with confidence."]}, "run_times": {"this_property": ["HSE06 single point with band energies (8 atoms, 72 k-points, bands at 1 k-point, spin-polarised): 37 s on 16 vCPUs (Intel Xeon).", "r²SCAN single point with independent-particle optics, 2 runs (8 atoms, 400 k-points, spin-polarised): 2.2 min (1 k-point for the optics, 36 empty bands) and 18 min (56 empty bands, k·p interpolation between the k-points) on 4 vCPUs (Intel Xeon).", "Together these used 89 vCPU-minutes."]}}